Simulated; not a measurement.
{"subject": "A step of wet etching: the Sb–O bond of Sb(OH)₂–OSb(OH)₂, attacked in water by water, with 3 further water molecules", "context": "The cluster is a free molecule that stands for one site of the native oxide of a III–V compound of Sb, with no lattice to hold it. The etchant is met in rinses and every aqueous bath. Clusters and etchants are crossed systematically, so this needn't be a workable etch, and one step's rate isn't a film's etch rate.", "cluster_smiles": "[OH][Sb]([OH])[O:2][Sb:1]([OH])[OH]", "etchant_smiles": "[OH2:3]", "numbered_atoms": "1 is the centre, 2 leaves it, and 3 or an atom like it attacks. Protons on N, O, S and halogens are free to move, so the names are of the starting forms.", "total_charge": 0, "method": {"search": "A learned potential (OrbMol-v2), with a correction for the solvent that we fitted to DFT, searched at random for the complexes, intermediates and saddles, with protons passing directly or by way of the other molecules. It kept only paths on which the named etchant breaks the named bond, though a water may bind the centre too, and which leave the cluster's other bonds whole. So an attack by another of the molecules, on another bond or on a capping group may be faster. Most of that search ran on a quicker network that we taught to copy the potential, which then refined the lowest. All structures are closed shells, so no path by way of radicals, or of the solid's own electrons and holes, was searched.", "structures_and_vibrations": "B3LYP-D4 in PySCF, in a C-PCM continuum of water with SMD's radii (but at least 2 Å for metals), then converged the lowest candidates, followed each saddle downhill to both its ends by relaxations in short steps, and gave the vibrations, by differences of its forces. Its basis is def2-SVP on H to F, and def2-TZVP on heavier atoms without the main groups' f functions, with diffuse functions on N, chalcogens and halogens. Every structure, vibration and energy here is from DFT or beyond. ", "energies": "Final energies are single points by PySCF, in the def2-TZVPD basis with density fitting, in SMD's continuum of water at 25 °C, with SMD18's radii for Br and I and at least 2 Å for each metal. Elements past Kr have def2's scalar-relativistic core potentials, and there is no other relativity, no spin–orbit coupling and no counterpoise correction. The second continuum is C-PCM, with 1.2 times the van der Waals radii (1.32 Å for H, and at least 2.4 Å for metals) and no surface tensions. The values in a vacuum are on the same structures. There most ions with two or more negative charges don't bind their last electrons, which only the basis holds in. CCSD(T) is a composite estimate of its basis limit in a vacuum, with ωB97M-V's solvation energy added: Hartree–Fock in quadruple zeta, MP2's correlation extrapolated from triple and quadruple zeta (both by PySCF), and Psi4's DLPNO-CCSD(T) less its local MP2 in triple zeta, with its normal cut-offs, but for a tight one on pairs and looser ones on triples. The bases are jun-cc-pV(n+d)Z for H, B to F and Al to Cl, cc-pwCVnZ for the d block, and aug-cc-pwCVnZ less its highest diffuse shell for the heavier p block, with core potentials from Cu on. The d block's outer cores and the heavier p block's d shells are correlated, and other cores are frozen. On 14 small reactions of ours, the local approximation was 0.014 eV (0.6% of their mean size) from canonical CCSD(T) on average, and at most 0.04 eV (3%), and bound every complex a little too weakly.", "charges_and_bond_orders": "Charges, Wiberg's bond orders (both in intrinsic atomic orbitals) and frontier levels are ωB97M-V's in SMD. Atoms are numbered by their lines in that point's own structure, and angles are in degrees.", "free_energies": "A free energy adds to each method's energy the zero-point and thermal terms of a rigid rotor and harmonic oscillator, with Grimme's free-rotor entropy for soft modes, at 1 mol/L. Each state is the lowest arrangement that was found for it, with no symmetry number or entropy of conformers, so values are for one bond. Changes of conformer and of hydrogen bonds, the moves of protons away from an intermediate's centre or within the reactants' and products' complexes, and a metal's uptake of water are all taken to be fast.", "barriers_and_rates": "The barrier is the largest rise in free energy along the path, from the separate reactants, their complex, or any intermediate that is reached before that rise's top. B3LYP-D4, with estimated thermal terms, judges which minima off the path are so reached. But where such a minimum seemed deep enough to raise the barrier, and its way in lay within about 30 kJ/mol of that top, ωB97M-V at 25 °C settles it for all methods. Every method's barrier is along the path that is lowest by ωB97M-V, which needn't be its own lowest. Rates are Eyring's, with no tunnelling or recrossing. The continuum is that of pure water at 25 °C at every temperature, which is a rough stand-in for a hot or concentrated bath, and its own entropy is counted in the energy. Bringing molecules together costs a gas's entropy here, so a barrier from the separate reactants probably grows too fast with temperature, by roughly 15 kJ/mol in 100 K, and these rates give no reliable activation energy."}, "known_errors": "These calculations missed their check against measurements, in every method. On 31 measured rates of molecules in water, ωB97M-V's barriers are 13 kJ/mol (17%) off on average, which is over a hundredfold in rate. It orders 49 of 53 clearly different pairs of molecules' rates rightly, but its differences are about as far off as the measured ones are large. Against 19 etch rates of Si, Ge and their compounds, each taken as one site's barrier, it's 27 kJ/mol (30%) off, and orders only 16 of 21 clear pairs rightly, so it doesn't predict selectivities. Its 22 activation energies are 30 kJ/mol (51%) too low on average. No molecule tested an oxidation, fluoride's attack on Si, or any bond of Si or Ge but Si–O, and nothing tested HfO₂, ZrO₂, a low-k film or any III–V compound but AlN. In our own tests, three new searches in place of the one, with an earlier and less thorough way of following them up, moved 102 barriers by 4 kJ/mol (6%) on average, 13 of them by over 10, and by at most 26. Converging and vibrating the structures again in a triple-zeta basis on every atom moved 21 smaller cases' barriers by 1.2 kJ/mol (1.4%) on average, and by at most 4. The forces leave out the grid's response. Adding it, on a finer grid, moved 34 structures' free energies by 0.3 kJ/mol on average (0.4% of a typical barrier), and by at most 3.", "separate_reactants": {"about": "The zero of every level is the cluster alone at 1 mol/L, and the etchant together with its waters at 13.8 mol/L, which is pure water's 55.3 shared among such clusters, each in the continuum.", "cluster": {"centre": "Sb5", "centre's_charge": 1.59, "centre's_neighbours": [{"atoms": "Sb5–O4", "group": "O(Sb), which leaves", "length_ang": 2.007, "bond_order": 0.71, "charge": -1.02, "hydrogen_bonds_accepted": 0}, {"atoms": "Sb5–O6", "group": "OH", "length_ang": 2.016, "bond_order": 0.71, "charge": -0.96, "hydrogen_bonds_accepted": 0, "angle_from_the_leaving_atom": 95}, {"atoms": "Sb5–O7", "group": "OH", "length_ang": 2.015, "bond_order": 0.71, "charge": -0.96, "hydrogen_bonds_accepted": 0, "angle_from_the_leaving_atom": 95}], "highest_filled_eV": -9.586, "lowest_empty_eV": 0.542}, "etchant_with_its_waters": {"molecules": "4 H₂O", "highest_filled_eV": -11.552}}, "mechanism": "associative: the centre takes a new group, and the bond breaks afterwards", "lowest_path_found": [{"point": "the reactants' complex", "molecules": "Sb₂H₄O₅ + 4 H₂O", "free_energy_at_25_C_kJ_per_mol": {"ωB97M-V": 15.6, "PBE0-D3(BJ)": 9.3, "r²SCAN-D4": 7.7, "LC-ωPBE-D3(BJ)": 15.4, "ωB97M-V in C-PCM": 19.1}, "energy_without_thermal_terms_by_ωB97M-V_kJ_per_mol": -44.8, "centre": "Sb5", "centre's_charge": 1.61, "centre's_neighbours": [{"atoms": "Sb5–O4", "group": "O(Sb), which leaves", "length_ang": 2.01, "bond_order": 0.7, "charge": -0.99, "hydrogen_bonds_accepted": 1}, {"atoms": "Sb5–O6", "group": "OH", "length_ang": 2.012, "bond_order": 0.71, "charge": -0.91, "hydrogen_bonds_accepted": 1, "angle_from_the_leaving_atom": 95}, {"atoms": "Sb5–O7", "group": "OH", "length_ang": 2.03, "bond_order": 0.69, "charge": -0.89, "hydrogen_bonds_accepted": 1, "angle_from_the_leaving_atom": 95}]}, {"point": "saddle 1", "what": "Between the two ends of its descents, Sb5–O11 forms.", "unstable_mode_per_cm": "77i", "that_mode_mostly_changes": ["Sb5–O11"], "free_energy_at_25_C_kJ_per_mol": {"ωB97M-V": 20.5, "PBE0-D3(BJ)": 17.1, "r²SCAN-D4": 15.7, "LC-ωPBE-D3(BJ)": 19.1, "ωB97M-V in C-PCM": 23.1}, "energy_without_thermal_terms_by_ωB97M-V_kJ_per_mol": -33.7, "centre": "Sb5", "centre's_charge": 1.6, "centre's_neighbours": [{"atoms": "Sb5–O4", "group": "O(Sb), which leaves", "length_ang": 2.01, "bond_order": 0.69, "charge": -0.99, "hydrogen_bonds_accepted": 1}, {"atoms": "Sb5–O6", "group": "OH", "length_ang": 2.034, "bond_order": 0.67, "charge": -0.9, "hydrogen_bonds_accepted": 1, "angle_from_the_leaving_atom": 96}, {"atoms": "Sb5–O7", "group": "OH", "length_ang": 2.015, "bond_order": 0.71, "charge": -0.93, "hydrogen_bonds_accepted": 0, "angle_from_the_leaving_atom": 95}, {"atoms": "Sb5–O11", "group": "OH₂", "length_ang": 3.13, "bond_order": 0.05, "charge": -0.83, "hydrogen_bonds_accepted": 1, "angle_from_the_leaving_atom": 80}]}, {"point": "intermediate 1", "what": "an adduct", "molecules": "Sb₂H₆O₆ + 3 H₂O", "free_energy_at_25_C_kJ_per_mol": {"ωB97M-V": 15.7, "PBE0-D3(BJ)": 12.2, "r²SCAN-D4": 9.4, "LC-ωPBE-D3(BJ)": 14.5, "ωB97M-V in C-PCM": 12.0}, "energy_without_thermal_terms_by_ωB97M-V_kJ_per_mol": -37.9, "centre": "Sb5", "centre's_charge": 1.6, "centre's_neighbours": [{"atoms": "Sb5–O4", "group": "O(Sb), which leaves", "length_ang": 2.011, "bond_order": 0.69, "charge": -0.98, "hydrogen_bonds_accepted": 1}, {"atoms": "Sb5–O6", "group": "OH", "length_ang": 2.032, "bond_order": 0.67, "charge": -0.89, "hydrogen_bonds_accepted": 1, "angle_from_the_leaving_atom": 97}, {"atoms": "Sb5–O7", "group": "OH", "length_ang": 2.062, "bond_order": 0.62, "charge": -0.91, "hydrogen_bonds_accepted": 1, "angle_from_the_leaving_atom": 92}, {"atoms": "Sb5–O9", "group": "OH₂", "length_ang": 2.686, "bond_order": 0.14, "charge": -0.79, "hydrogen_bonds_accepted": 0, "angle_from_the_leaving_atom": 81}]}, {"point": "saddle 2", "what": "Between the two ends of its descents, H12 moves from O9 to O1.", "unstable_mode_per_cm": "751i", "that_mode_mostly_changes": ["O9–H12", "O1–H12"], "free_energy_at_25_C_kJ_per_mol": {"ωB97M-V": 65.7, "PBE0-D3(BJ)": 54.2, "r²SCAN-D4": 44.4, "LC-ωPBE-D3(BJ)": 63.2, "ωB97M-V in C-PCM": 56.5}, "energy_without_thermal_terms_by_ωB97M-V_kJ_per_mol": 20.7, "note": "By ωB97M-V, with the thermal terms, it lies under a neighbouring minimum, and so is no barrier from that side.", "centre": "Sb5", "centre's_charge": 1.58, "centre's_neighbours": [{"atoms": "Sb5–O4", "group": "O(Sb), which leaves", "length_ang": 2.177, "bond_order": 0.48, "charge": -1.03, "hydrogen_bonds_accepted": 1}, {"atoms": "Sb5–O6", "group": "OH", "length_ang": 2.035, "bond_order": 0.65, "charge": -0.89, "hydrogen_bonds_accepted": 1, "angle_from_the_leaving_atom": 83}, {"atoms": "Sb5–O7", "group": "OH", "length_ang": 2.179, "bond_order": 0.49, "charge": -0.94, "hydrogen_bonds_accepted": 1, "angle_from_the_leaving_atom": 159}, {"atoms": "Sb5–O9", "group": "OH", "length_ang": 2.107, "bond_order": 0.54, "charge": -0.8, "hydrogen_bonds_accepted": 1, "angle_from_the_leaving_atom": 83}], "other_changing_bonds": [{"atoms": "O1–H12", "length_ang": 1.199, "bond_order": 0.43}, {"atoms": "O9–H12", "length_ang": 1.217, "bond_order": 0.41}]}, {"point": "intermediate 2", "what": "an adduct", "molecules": "Sb₂H₆O₆ + 3 H₂O", "free_energy_at_25_C_kJ_per_mol": {"ωB97M-V": 68.8, "PBE0-D3(BJ)": 59.6, "r²SCAN-D4": 51.2, "LC-ωPBE-D3(BJ)": 68.5, "ωB97M-V in C-PCM": 60.8}, "energy_without_thermal_terms_by_ωB97M-V_kJ_per_mol": 16.2, "centre": "Sb5", "centre's_charge": 1.56, "centre's_neighbours": [{"atoms": "Sb5–O4", "group": "O(Sb), which leaves", "length_ang": 2.209, "bond_order": 0.44, "charge": -1.02, "hydrogen_bonds_accepted": 1}, {"atoms": "Sb5–O6", "group": "OH", "length_ang": 2.043, "bond_order": 0.64, "charge": -0.89, "hydrogen_bonds_accepted": 1, "angle_from_the_leaving_atom": 83}, {"atoms": "Sb5–O7", "group": "OH", "length_ang": 2.181, "bond_order": 0.48, "charge": -0.95, "hydrogen_bonds_accepted": 1, "angle_from_the_leaving_atom": 160}, {"atoms": "Sb5–O9", "group": "OH", "length_ang": 2.057, "bond_order": 0.62, "charge": -0.87, "hydrogen_bonds_accepted": 1, "angle_from_the_leaving_atom": 84}]}, {"point": "saddle 3", "what": "Between the two ends of its descents, H21 moves from O10 to O11 and H23 moves from O11 to O4.", "unstable_mode_per_cm": "768i", "that_mode_mostly_changes": ["O10–H21", "O11–H21"], "free_energy_at_25_C_kJ_per_mol": {"ωB97M-V": 78.4, "PBE0-D3(BJ)": 62.6, "r²SCAN-D4": 51.0, "LC-ωPBE-D3(BJ)": 72.8, "ωB97M-V in C-PCM": 73.0}, "energy_without_thermal_terms_by_ωB97M-V_kJ_per_mol": 31.4, "centre": "Sb5", "centre's_charge": 1.55, "centre's_neighbours": [{"atoms": "Sb5–O4", "group": "O(Sb), which leaves", "length_ang": 2.297, "bond_order": 0.36, "charge": -1.01, "hydrogen_bonds_accepted": 1}, {"atoms": "Sb5–O6", "group": "OH", "length_ang": 2.013, "bond_order": 0.71, "charge": -0.96, "hydrogen_bonds_accepted": 0, "angle_from_the_leaving_atom": 88}, {"atoms": "Sb5–O7", "group": "OH", "length_ang": 2.11, "bond_order": 0.56, "charge": -1.0, "hydrogen_bonds_accepted": 0, "angle_from_the_leaving_atom": 166}, {"atoms": "Sb5–O9", "group": "OH", "length_ang": 2.086, "bond_order": 0.56, "charge": -0.85, "hydrogen_bonds_accepted": 2, "angle_from_the_leaving_atom": 81}], "other_changing_bonds": [{"atoms": "O4–H23", "length_ang": 1.431, "bond_order": 0.26}, {"atoms": "O10–H21", "length_ang": 1.214, "bond_order": 0.42}, {"atoms": "O11–H21", "length_ang": 1.208, "bond_order": 0.42}, {"atoms": "O11–H23", "length_ang": 1.069, "bond_order": 0.58}]}, {"point": "intermediate 3", "what": "an adduct", "molecules": "Sb₂H₆O₆ + 3 H₂O", "free_energy_at_25_C_kJ_per_mol": {"ωB97M-V": 24.0, "PBE0-D3(BJ)": 20.3, "r²SCAN-D4": 14.3, "LC-ωPBE-D3(BJ)": 26.3, "ωB97M-V in C-PCM": 22.2}, "energy_without_thermal_terms_by_ωB97M-V_kJ_per_mol": -31.5, "centre": "Sb5", "centre's_charge": 1.59, "centre's_neighbours": [{"atoms": "Sb5–O4", "group": "OH(Sb), which leaves", "length_ang": 2.616, "bond_order": 0.16, "charge": -0.88, "hydrogen_bonds_accepted": 0}, {"atoms": "Sb5–O6", "group": "OH", "length_ang": 2.015, "bond_order": 0.7, "charge": -0.91, "hydrogen_bonds_accepted": 1, "angle_from_the_leaving_atom": 87}, {"atoms": "Sb5–O7", "group": "OH", "length_ang": 2.038, "bond_order": 0.66, "charge": -0.89, "hydrogen_bonds_accepted": 1, "angle_from_the_leaving_atom": 77}, {"atoms": "Sb5–O11", "group": "OH", "length_ang": 2.066, "bond_order": 0.63, "charge": -0.92, "hydrogen_bonds_accepted": 1, "angle_from_the_leaving_atom": 165}]}, {"point": "held point 1", "what": "No lower saddle was found for this part, in which Sb5–O4 breaks. In its place this is the structure relaxed with O4–Sb5 held apart, from which DFT falls to the bonded side when it's let go.", "force_left_on_that_bond_eV_per_ang": 0.04, "free_energy_at_25_C_kJ_per_mol": {"ωB97M-V": 25.6, "PBE0-D3(BJ)": 20.4, "r²SCAN-D4": 16.5, "LC-ωPBE-D3(BJ)": 26.4, "ωB97M-V in C-PCM": 29.2}, "energy_without_thermal_terms_by_ωB97M-V_kJ_per_mol": -25.2, "centre": "Sb5", "centre's_charge": 1.62, "centre's_neighbours": [{"atoms": "Sb5–O4", "group": "OH(Sb), which leaves", "length_ang": 3.649, "bond_order": 0, "charge": -0.93, "hydrogen_bonds_accepted": 0}, {"atoms": "Sb5–O6", "group": "OH", "length_ang": 2.026, "bond_order": 0.7, "charge": -0.89, "hydrogen_bonds_accepted": 1, "angle_from_the_leaving_atom": 165}, {"atoms": "Sb5–O7", "group": "OH", "length_ang": 2.028, "bond_order": 0.68, "charge": -0.9, "hydrogen_bonds_accepted": 1, "angle_from_the_leaving_atom": 73}, {"atoms": "Sb5–O11", "group": "OH", "length_ang": 2.008, "bond_order": 0.71, "charge": -0.91, "hydrogen_bonds_accepted": 1, "angle_from_the_leaving_atom": 86}]}, {"point": "the products' complex", "molecules": "2 SbH₃O₃ + 3 H₂O", "free_energy_at_25_C_kJ_per_mol": {"ωB97M-V": 19.7, "PBE0-D3(BJ)": 12.5, "r²SCAN-D4": 10.0, "LC-ωPBE-D3(BJ)": 17.9, "ωB97M-V in C-PCM": 20.1}, "energy_without_thermal_terms_by_ωB97M-V_kJ_per_mol": -32.0, "centre": "Sb5", "centre's_charge": 1.6, "centre's_neighbours": [{"atoms": "Sb5–O4", "group": "OH(Sb), which leaves", "length_ang": 4.117, "bond_order": 0, "charge": -0.9, "hydrogen_bonds_accepted": 1}, {"atoms": "Sb5–O6", "group": "OH", "length_ang": 1.991, "bond_order": 0.76, "charge": -0.95, "hydrogen_bonds_accepted": 0}, {"atoms": "Sb5–O7", "group": "OH", "length_ang": 2.017, "bond_order": 0.69, "charge": -0.92, "hydrogen_bonds_accepted": 1}, {"atoms": "Sb5–O10", "group": "OH", "length_ang": 2.029, "bond_order": 0.67, "charge": -0.9, "hydrogen_bonds_accepted": 1}]}], "barrier": {"at_25_C_kJ_per_mol": {"ωB97M-V": 78.4, "PBE0-D3(BJ)": 62.6, "r²SCAN-D4": 51.2, "LC-ωPBE-D3(BJ)": 72.8, "ωB97M-V in C-PCM": 73.0}, "range_over_the_methods_kJ_per_mol": 27.2, "that_range_as_percent_of_ωB97M-V's_barrier": 35, "by_ωB97M-V_it_runs": "from the separate reactants to saddle 3", "its_parts_by_ωB97M-V_kJ_per_mol": {"energy_in_a_vacuum": 16.9, "the_continuum": 14.5, "zero_point_energy": -3.7, "thermal_enthalpy": -4.2, "minus_T_times_entropy": 54.9}, "the_same_rise_by_the_structures'_B3LYP-D4_kJ_per_mol": 59.3}, "rates": [{"celsius": 25, "barrier_by_ωB97M-V_kJ_per_mol": 78.4, "log10_of_the_rate_per_second_in_pure_water": {"ωB97M-V": -0.9, "PBE0-D3(BJ)": 1.8, "r²SCAN-D4": 3.8, "LC-ωPBE-D3(BJ)": 0.0, "ωB97M-V in C-PCM": 0.0}}, {"celsius": 80, "barrier_by_ωB97M-V_kJ_per_mol": 89.0, "log10_of_the_rate_per_second_in_pure_water": {"ωB97M-V": -0.3, "PBE0-D3(BJ)": 2.0, "r²SCAN-D4": 3.8, "LC-ωPBE-D3(BJ)": 0.5, "ωB97M-V in C-PCM": 0.5}}, {"celsius": 160, "barrier_by_ωB97M-V_kJ_per_mol": 104.6, "log10_of_the_rate_per_second_in_pure_water": {"ωB97M-V": 0.3, "PBE0-D3(BJ)": 2.2, "r²SCAN-D4": 3.6, "LC-ωPBE-D3(BJ)": 1.0, "ωB97M-V in C-PCM": 1.0}}], "another_path": {"mechanism": "associative: the centre takes a new group, and the bond breaks afterwards", "points": ["the reactants' complex", {"point": "saddle 4", "what": "Between the two ends of its descents, Sb5–O9 forms, H19 moves from O9 to O10 and H21 moves from O10 to O4.", "unstable_mode_per_cm": "816i", "that_mode_mostly_changes": ["O4–H21", "O10–H21"], "free_energy_at_25_C_kJ_per_mol": {"ωB97M-V": 86.0, "PBE0-D3(BJ)": 70.0, "r²SCAN-D4": 58.9, "LC-ωPBE-D3(BJ)": 84.1, "ωB97M-V in C-PCM": 82.5}, "energy_without_thermal_terms_by_ωB97M-V_kJ_per_mol": 32.5, "centre": "Sb5", "centre's_charge": 1.59, "centre's_neighbours": [{"atoms": "Sb5–O4", "group": "O(Sb), which leaves", "length_ang": 2.101, "bond_order": 0.57, "charge": -0.9, "hydrogen_bonds_accepted": 1}, {"atoms": "Sb5–O6", "group": "OH", "length_ang": 2.022, "bond_order": 0.69, "charge": -0.9, "hydrogen_bonds_accepted": 1, "angle_from_the_leaving_atom": 93}, {"atoms": "Sb5–O7", "group": "OH", "length_ang": 2.135, "bond_order": 0.53, "charge": -0.93, "hydrogen_bonds_accepted": 1, "angle_from_the_leaving_atom": 90}, {"atoms": "Sb5–O9", "group": "OH", "length_ang": 2.343, "bond_order": 0.35, "charge": -0.89, "hydrogen_bonds_accepted": 2, "angle_from_the_leaving_atom": 85}], "other_changing_bonds": [{"atoms": "O4–H21", "length_ang": 1.221, "bond_order": 0.42}, {"atoms": "O9–H19", "length_ang": 1.514, "bond_order": 0.21}, {"atoms": "O10–H19", "length_ang": 1.036, "bond_order": 0.64}, {"atoms": "O10–H21", "length_ang": 1.208, "bond_order": 0.42}]}, "intermediate 3", "held point 1", "the products' complex"], "barrier_at_25_C_kJ_per_mol": {"ωB97M-V": 86.0, "PBE0-D3(BJ)": 70.0, "r²SCAN-D4": 58.9, "LC-ωPBE-D3(BJ)": 84.1, "ωB97M-V in C-PCM": 82.5}}, "net_reaction": {"about": "That bond's reaction with the neutral reagent, between separate molecules in the continuum with no explicit water, each at 1 mol/L but for water, which is pure. Against eight measured equilibria, ωB97M-V's net reactions are 28 kJ/mol (109%) too favourable for the four in which HF replaces a borate's OH, and 6 (47%) off on average for the rest.", "smiles": "O + [OH][Sb]([OH])[O][Sb]([OH])[OH] >> [OH][Sb]([OH])[OH] + [OH][Sb]([OH])[OH]", "free_energy_at_25_C_kJ_per_mol": {"ωB97M-V": -3.6, "PBE0-D3(BJ)": -2.1, "r²SCAN-D4": -6.8, "LC-ωPBE-D3(BJ)": -0.3, "CCSD(T)": -3.6, "ωB97M-V in C-PCM": 4.5}, "energy_without_thermal_terms_by_ωB97M-V_kJ_per_mol": 27.9}, "other_saddles_or_held_points": {"about": "These are the structures' own B3LYP-D4 energies, with no thermal terms, above the reactants' complex. None is on the paths above.", "list": [{"between": ["intermediate 3", "intermediate 1"], "is_a_saddle": true, "energy_kJ_per_mol": 73.4, "changing_bonds_ang": ["O–H 1.20", "Sb–O 2.30", "O–H 1.32", "O–H 1.12", "O–H 1.23"]}, {"between": ["the products' complex", "intermediate 1"], "is_a_saddle": true, "energy_kJ_per_mol": 86.9, "changing_bonds_ang": ["O–Sb 2.44", "O–H 1.37", "O–H 1.25", "O–H 1.17", "O–H 1.09"]}]}, "starts_in_the_search": 10575, "series": ["M(OH)₂–OM(OH)₂, in which what changes is the element M", "Sb(OH)₂–OSb(OH)₂ with each etchant"], "structures_ang": {"the separate cluster": ["O -0.974 -0.577 1.499", "Sb 0.594 0.703 1.601", "O -0.220 1.801 0.088", "O 1.659 -0.479 0.419", "Sb 1.257 -1.347 -1.345", "O -0.499 -2.141 -0.751", "O 0.483 0.318 -2.175", "H -1.736 -0.275 2.020", "H 0.125 2.710 0.091", "H -0.848 -1.631 0.017", "H 0.157 0.918 -1.462"], "the reactants' complex": ["O 0.548 -0.328 2.204", "Sb -0.427 1.444 2.378", "O -2.068 0.696 3.262", "O -1.174 1.350 0.514", "Sb -2.151 -0.126 -0.439", "O -0.958 -1.599 0.235", "O -3.343 -0.585 1.140", "O 1.238 -1.822 -1.419", "O 0.375 0.173 -3.156", "O 1.020 1.876 -1.115", "O 2.499 -0.034 0.334", "H 0.013 -0.920 1.617", "H -2.594 0.176 2.609", "H -0.200 -1.751 -0.389", "H -4.243 -0.240 1.014", "H 0.963 -1.196 -2.129", "H 1.813 -1.276 -0.838", "H 0.927 0.360 -3.930", "H 0.616 0.867 -2.489", "H 1.663 1.304 -0.643", "H 0.204 1.791 -0.568", "H 1.882 -0.130 1.107", "H 3.396 -0.028 0.700"], "saddle 1": ["O 0.941 3.119 0.797", "Sb -0.791 2.319 0.186", "O -0.819 0.816 1.588", "O -0.026 1.034 -1.130", "Sb 1.807 0.263 -1.425", "O 2.639 1.005 0.277", "O 2.492 1.859 -2.448", "O -1.850 -1.001 -1.558", "O -2.936 -0.838 1.009", "O -0.131 -2.955 -0.702", "O 1.008 -1.241 1.200", "H 1.659 2.444 0.714", "H -0.920 1.165 2.490", "H 2.462 0.347 0.973", "H 2.309 2.694 -1.984", "H -1.223 -0.243 -1.478", "H -2.342 -0.981 -0.704", "H -2.180 -0.268 1.296", "H -2.801 -1.682 1.465", "H 0.529 -3.131 -1.390", "H -0.751 -2.295 -1.106", "H 0.323 -0.553 1.360", "H 0.600 -1.877 0.570"], "intermediate 1": ["O 0.181 -1.355 1.916", "Sb 0.115 0.662 2.111", "O -1.662 0.719 3.046", "O -0.667 0.939 0.284", "Sb -2.204 0.045 -0.657", "O -1.961 -1.786 0.190", "O -3.444 0.343 0.964", "O 1.767 -1.697 -0.360", "O -0.192 -0.989 -2.105", "O 1.097 2.115 -1.356", "O 3.219 0.663 -0.439", "H -0.621 -1.646 1.416", "H -2.385 0.566 2.386", "H -1.572 -2.405 -0.450", "H -3.973 1.148 0.840", "H 1.279 -1.632 0.494", "H 0.543 -1.254 -1.487", "H 0.169 -0.248 -2.617", "H 2.513 1.253 -0.807", "H 1.116 3.059 -1.139", "H 0.406 1.721 -0.756", "H 3.931 0.677 -1.097", "H 2.346 -0.898 -0.375"], "saddle 2": ["O -1.369 -1.480 0.019", "Sb -0.501 -1.786 1.935", "O -1.523 -0.235 2.673", "O 1.093 -0.779 1.385", "Sb 1.321 1.179 0.462", "O 0.146 1.785 2.009", "O 0.769 3.157 -0.268", "O -0.142 -3.346 -1.514", "O -0.260 0.515 -0.762", "O -1.557 2.829 -1.449", "O 2.208 -2.372 -0.511", "H -0.870 -0.475 -0.400", "H -1.029 0.599 2.458", "H -0.101 2.715 1.872", "H -0.705 3.120 -1.004", "H -0.165 -3.169 -2.466", "H -1.049 -2.197 -0.597", "H 1.454 3.474 -0.878", "H -0.863 1.246 -1.053", "H 0.756 -3.052 -1.214", "H -2.266 3.085 -0.840", "H 1.866 -1.795 0.226", "H 2.791 -3.017 -0.083"], "intermediate 2": ["O -1.394 -1.580 0.028", "Sb -0.441 -1.815 1.986", "O -1.488 -0.278 2.700", "O 1.103 -0.798 1.370", "Sb 1.279 1.198 0.441", "O 0.118 1.766 2.023", "O 0.759 3.209 -0.224", "O -0.150 -3.377 -1.454", "O -0.282 0.552 -0.734", "O -1.502 2.960 -1.555", "O 2.206 -2.349 -0.564", "H -1.017 -0.683 -0.336", "H -1.010 0.566 2.476", "H -0.144 2.694 1.903", "H -0.668 3.204 -1.053", "H -0.211 -3.238 -2.411", "H -1.027 -2.287 -0.593", "H 1.478 3.555 -0.776", "H -0.828 1.296 -1.077", "H 0.759 -3.068 -1.199", "H -2.234 3.230 -0.980", "H 1.868 -1.784 0.184", "H 2.826 -2.972 -0.156"], "saddle 3": ["O -1.686 -0.894 -0.039", "Sb -0.840 -1.342 1.748", "O -1.991 0.081 2.665", "O 0.695 -0.135 1.509", "Sb 0.846 2.031 0.759", "O -0.867 2.416 1.744", "O 0.524 3.899 -0.169", "O -0.630 -2.584 -1.880", "O -0.080 1.177 -0.904", "O 1.345 -0.785 -1.909", "O 2.515 -1.182 0.166", "H -1.243 -0.085 -0.399", "H -2.058 -0.084 3.620", "H -1.252 1.607 2.158", "H -0.418 4.092 -0.302", "H -1.187 -2.620 -2.672", "H -1.133 -2.029 -1.225", "H 0.806 0.019 -1.616", "H -0.345 1.879 -1.522", "H 0.662 -1.510 -2.009", "H 1.977 -1.045 -0.906", "H 2.592 -2.129 0.367", "H 1.770 -0.778 0.817"], "intermediate 3": ["O 1.748 -0.791 1.284", "Sb 2.937 -1.273 -0.239", "O 1.358 -1.946 -1.325", "O 2.722 0.621 -0.955", "Sb 0.470 1.926 -1.224", "O -0.364 0.152 -1.692", "O 0.539 1.547 0.777", "O -2.290 1.537 1.316", "O -2.136 -0.967 0.115", "O -0.361 -2.464 1.669", "O -1.484 2.582 -1.096", "H 1.276 0.079 1.124", "H 1.639 -2.520 -2.058", "H 0.293 -0.587 -1.661", "H 0.438 -1.884 1.574", "H -0.372 1.535 1.149", "H -2.338 0.602 1.005", "H -1.531 -0.565 -0.556", "H -1.545 -1.523 0.674", "H 3.289 0.793 -1.725", "H -0.586 -2.429 2.611", "H -2.174 2.035 0.472", "H -1.529 3.542 -1.241"], "held point 1": ["O 1.782 -0.691 1.064", "Sb 2.932 -1.483 -0.365", "O 1.319 -1.739 -1.564", "O 3.325 0.274 -1.279", "Sb 0.068 1.911 -1.425", "O -1.831 2.529 -1.087", "O 0.494 1.643 0.539", "O -2.195 1.524 1.508", "O -2.214 -1.001 0.373", "O -0.236 -2.352 1.794", "O -0.695 0.069 -1.668", "H 1.333 0.166 0.817", "H 1.531 -2.255 -2.360", "H -1.931 3.478 -1.274", "H 0.526 -1.753 1.577", "H -0.340 1.561 1.059", "H -2.285 0.584 1.217", "H -1.697 -0.631 -0.384", "H -1.552 -1.517 0.890", "H 4.252 0.538 -1.154", "H -0.353 -2.273 2.753", "H -2.270 2.017 0.662", "H 0.040 -0.601 -1.694"], "the products' complex": ["O -0.797 0.351 3.142", "Sb -1.228 -1.411 2.234", "O 0.673 -1.676 1.574", "O -1.695 -0.478 0.543", "Sb 1.571 2.020 0.339", "O 1.296 1.890 2.307", "O 2.003 0.081 -0.006", "O 0.921 -0.579 -2.473", "O -0.596 1.670 -2.786", "O -0.415 1.811 -0.023", "O -1.301 -2.025 -1.665", "H -0.842 0.277 4.110", "H 1.207 -2.216 2.181", "H 0.544 1.302 2.576", "H 1.515 -0.539 0.597", "H 0.171 -1.170 -2.227", "H 1.353 -0.365 -1.610", "H -0.002 0.874 -2.770", "H -0.084 2.361 -3.233", "H -1.174 0.364 0.381", "H -0.564 1.863 -1.000", "H -1.473 -1.492 -0.846", "H -1.086 -2.913 -1.344"], "saddle 4": ["O 0.553 -0.461 2.207", "Sb -0.147 1.422 2.423", "O -1.955 0.953 3.093", "O -0.718 1.491 0.442", "Sb -1.880 0.150 -0.683", "O -0.942 -1.470 0.080", "O -3.116 -0.185 1.026", "O 1.422 -1.802 -1.514", "O -0.094 0.204 -2.198", "O 1.279 1.831 -0.881", "O 2.658 -0.153 0.361", "H -0.006 -0.941 1.545", "H -2.468 0.479 2.370", "H -0.180 -1.750 -0.470", "H -3.974 0.242 0.869", "H 0.903 -1.078 -1.977", "H 1.670 -2.448 -2.191", "H -0.457 0.417 -3.071", "H 0.852 1.228 -1.607", "H 1.913 1.211 -0.421", "H 0.295 1.763 -0.183", "H 2.387 -0.821 -0.309", "H 2.006 -0.283 1.089"]}, "run_times": ["search by a learned potential (OrbMol-v2) plus a model of solvation, 3 runs (11 to 23 atoms): 87 to 1,171 s each on 16 vCPUs (AMD EPYC, Intel Xeon).", "convergence of saddles, with the descents to their ends, by B3LYP-D4 in C-PCM water, in PySCF, 6 runs (23 atoms): 506 to 1,189 s each on 8 vCPUs (AMD EPYC).", "relaxation of the lowest candidates by B3LYP-D4 in C-PCM water, in PySCF, 5 runs (23 atoms): 372 to 456 s each on 8 vCPUs (AMD EPYC).", "vibrations by B3LYP-D4 in C-PCM water, in PySCF, 11 runs (11 to 23 atoms): 110 to 945 s each on 16 vCPUs (AMD EPYC, Intel Xeon).", "def2-TZVPD single points in PySCF, in four functionals in SMD water, and in ωB97M-V also in C-PCM and a vacuum, 17 runs (3 to 23 atoms): 18 to 1,148 s each on 4 vCPUs (AMD EPYC).", "relaxation of the lowest candidates by B3LYP-D4 in C-PCM water, in PySCF, 4 runs (3 to 12 atoms): 17 to 185 s each on 4 vCPUs (AMD EPYC).", "vibrations by B3LYP-D4 in C-PCM water, in PySCF, 3 runs (3 to 12 atoms): 7 to 235 s each on 4 vCPUs (AMD EPYC, Intel Xeon).", "search by a learned potential (OrbMol-v2) plus a model of solvation, 2 runs (3 to 7 atoms): 10 to 86 s each on 4 vCPUs (AMD EPYC)."]}